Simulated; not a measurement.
{"formula": "Nb2O5", "space_group": "C2/m", "property": "band gap under pressure", "method": {"name": "r²SCAN, from cells of slightly less and more volume with the shape and atoms relaxed, at 0 K", "program": "dft", "known_error": "In our tests of r²SCAN on nine mostly stiff crystals without moments, the gap's dE/d ln V was on average 1.0 eV from the measured one and its dE/dP 7 meV per GPa, though a soft crystal's error per GPa can be many times that."}, "notes": ["The remaining notes are on the crystal's structure and ground state.", "The gap in r²SCAN is typically 20 to 30% too narrow, by our tests."], "caution": "The crystal's structure or ground state is in some doubt; see the notes after the results.", "structure": {"cell": {"a": 12.895, "b": 3.824, "c": 3.983, "beta": 90.7}, "sites": [["Nb", "4i", 0.1464, 0, 0.0665], ["O", "2a", 0, 0, 0], ["O", "4i", 0.1488, 0, 0.5121], ["O", "4i", 0.3152, 0, 0.996]], "relaxed_in": "r²SCAN", "starting_structure": "a calculated one from the Materials Project"}, "values": {"gap_slope_with_pressure_meV_per_GPa": -16.9, "gap_slope_with_log_volume_eV": 2.62, "least_direct_gap_slope_with_log_volume_eV": -1.11, "hydrostatic_bulk_modulus_GPa": 155}, "ground_state": {"method": "r²SCAN", "program": "dft", "energy_above_hull_meV_per_atom": 8, "band_gap_eV": 2.73, "magnetic_order": "none"}, "notes_on_the_results": {"notes": ["With 2% less and more volume (steps of 0.02 in ln V), and the shape and atoms relaxed, the pressure changes by +3.36 and −2.84 GPa, which is a bulk modulus of 155 GPa. Each 1% of volume changes a by 0.23%, b by 0.28% and c by 0.50%, and the angles too.", "The r²SCAN gap changes by −51 meV when squeezed and by +54 meV when stretched, so dE/d ln V is 2.62 eV and dE/dP is −16.9 meV per GPa.", "The least direct gap changes by +25 meV when squeezed and by −20 meV when stretched, so its dE/d ln V is −1.11 eV and its dE/dP is 7.2 meV per GPa.", "The remaining notes are on the crystal's structure and ground state.", "The crystal lies 8 meV per atom above another structure of this formula, a measured one (COD 1528678) in space group C2/c."]}, "run_times": {"this_property": ["r²SCAN relaxation in a fixed cell, 9 runs (7 atoms, 400 k-points): from 4 s (1 step) to 32 s (3 steps) on 16 vCPUs (AMD EPYC), summing to 1.8 min.", "r²SCAN single point with band energies, 3 runs (7 atoms, 100 k-points, bands at 74 k-points): 4 to 5 s each on 4 vCPUs (AMD EPYC), summing to 14 s.", "Together these used 30 vCPU-minutes."]}}